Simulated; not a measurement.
{"formula": "CaMgIn2", "space_group": "P4/mmm", "property": "relaxed structure and formation energy", "method": {"name": "r²SCAN", "program": "dft", "known_error": "On alloys and other crystals with few anions or none in our tests, it missed measured formation enthalpies by 0.05 eV per atom and volumes by 1.5% on average. Its competing phases and elements may have used any of our builds. Put on one zero, their energies agreed within 0.13 meV per atom in nine of ten, but about one magnetic run in fifty ended in another state."}, "notes": ["A learned potential took the relaxation's first steps, and DFT finished it. No distortion of lower symmetry was looked for, except any that an order of spins or orbitals brings, so the crystal may be unstable against one.", "The hull is built from a list of measured and predicted phases of these elements, in the same method. Most of those were relaxed by a learned potential and then loosely by DFT, which in a few left the potential's cell as it was.", "The states at the Fermi level are averaged over about 0.1 eV.", "The formation energy is relative to fcc Ca, hcp Mg and tetragonal In."], "values": {"formation_energy_eV_per_atom": -0.371, "energy_above_hull_meV_per_atom": 75, "cohesive_energy_eV_per_atom": 2.52, "band_gap_eV": 0.0, "states_at_fermi_level_per_eV_per_atom": 0.46, "unenhanced_sommerfeld_coefficient_mJ_per_K2_per_mol_of_atoms": 1.09, "density_g_per_cm3": 4.85, "volume_Å3_per_atom": 25.17, "magnetic_order": "none", "dimensions_of_bonding": 3, "is_polar": false, "nearest_neighbours_Å": {"Ca–In": 3.26, "Mg–In": 3.26}, "neighbours": {"Ca": "8 In at 3.26 Å and 4 Mg at 3.35 Å [cuboctahedron]", "Mg": "8 In at 3.26 Å and 4 Ca at 3.35 Å [cuboctahedron]", "In": "4 Ca at 3.26 Å, 4 Mg at 3.26 Å and 4 In at 3.35 Å [cuboctahedron]"}, "lowest_mixture_of_other_formulas": [{"formula": "CaIn2", "space_group": "P6_3/mmc", "share_of_atoms": 0.75, "formation_energy_eV_per_atom": -0.594, "structure_is_from": "the Materials Project"}, {"formula": "Mg", "share_of_atoms": 0.25}], "energy_above_that_mixture_meV_per_atom": 75}, "structure": {"cell": {"a": 4.732, "c": 4.497}, "sites": [["Ca", "1a", 0, 0, 0], ["Mg", "1c", 0.5, 0.5, 0], ["In", "2e", 0, 0.5, 0.5]], "relaxed_in": "r²SCAN", "before_relaxation": {"source": "a calculated one from the Alexandria database", "space_group": "P4/mmm", "cell": {"a": 4.876, "c": 4.326}, "sites": [["Ca", "1a", 0, 0, 0], ["Mg", "1c", 0.5, 0.5, 0], ["In", "2e", 0, 0.5, 0.5]]}}, "notes_on_the_results": {"notes": ["Another structure of this formula, one built by analogy with a form of CaMgTl₂, in space group Fm-3m, lies 4 meV per atom below the crystal, which counts as a tie, and has nearly the same volume.", "No lower state came from starting with parallel or opposed spins."]}, "run_times": {"relaxation_and_ground_state": ["The learned potential PET-MAD, first guess at the structure, which DFT may not use (4 atoms): 8 s on 4 vCPUs (AMD EPYC).", "r²SCAN single point, 10 runs: from 6 s (4 atoms, 320 k-points, light settings) to 17 s (8 atoms, 192 k-points, spin-polarised, light settings) on 4 vCPUs (Intel Xeon), summing to 96 s.", "r²SCAN relaxation (4 atoms, 360 k-points, 5 steps): 11 s on 4 vCPUs (Intel Xeon).", "r²SCAN relaxation (4 atoms, 1,960 k-points, 5 steps): 15 s on 16 vCPUs (Intel Xeon).", "r²SCAN single point with band energies (4 atoms, 432 k-points, bands at 210 k-points): 12 s on 4 vCPUs (Intel Xeon).", "Together these used 12 vCPU-minutes."]}}